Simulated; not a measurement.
{"formula": "Ca2Cu3Si", "space_group": "Cm", "property": "orbital make-up of the electronic states", "method": {"name": "r²SCAN, with Löwdin's projections of the states", "program": "our DFT code", "known_error": "In our tests on 61 crystals, our DFT code and VASP agreed within 0.05 eV on a centre and 1 point on a share nine times in ten, but another choice of orbitals often changes a share by 10 to 60% of itself, and typically moves a centre by 0.1 eV, or by 0.3 for an early metal's d and 0.7 for a metal's p."}, "notes": ["Our DFT code projects the states on free atoms' orbitals, made orthogonal by Löwdin's method, and our own script averages over energy, so counts and shares are approximate.", "A shell's centre is the mean energy of the middle 80% of its filled states, over all its element's atoms, and its marks are the means around their 10% and 90% points. Its count includes its share of the bonds, so a formally empty shell has one too.", "Energies are from the Fermi level, and states are counted down to −12 eV, or −17 for Si 3p. A shell may have gaps between its marks, so its centre is a mean and needn't be a level. Weight in a distant band can pull a mark far out, and the centre too.", "Densities of states are of both spins, and are converged to about 5%, except beside narrow peaks and in dips. Those at the Fermi level are averaged over about 0.1 eV, so beside a steep edge they take in its tail.", "The rest of the states lies in shells that aren't named, such as most elements' outer s, or in no orbital, as between the atoms. Most metals' empty p shells aren't projected on, so their neighbours' counts and shares take in part of that weight.", "The empty d shell of Ca is projected on for the shares, and not for the counts.", "The d shell of Ca is wide enough to take in part of the neighbours' states, so its weight at the Fermi level can be too high."], "caution": "The crystal's structure or ground state is in some doubt; see the notes after the results.", "structure": {"cell": {"a": 10.005, "b": 4.292, "c": 7.105, "beta": 134.02}, "sites": [["Ca", "2a", 0, 0, 0], ["Ca", "2a", 0.1121, 0, 0.6218], ["Cu", "2a", 0.3779, 0, 0.5606], ["Cu", "2a", 0.406, 0, 0.2132], ["Cu", "2a", 0.7227, 0, 0.0617], ["Si", "2a", 0.7252, 0, 0.4127]], "relaxed_in": "r²SCAN", "starting_structure": "a calculated one from the Alexandria database"}, "values": {"filled_shells": {"Cu 3d": {"electrons_per_atom": 9.8, "centre_eV": -3.02, "lower_mark_eV": -3.7, "upper_mark_eV": -2.2}, "Si 3p": {"electrons_per_atom": 3.9, "centre_eV": -2.57, "lower_mark_eV": -4.9, "upper_mark_eV": -0.5}}, "states_at_the_fermi_level_per_eV_per_atom": 0.44, "mean_states_per_eV_per_atom_in_ranges_from_the_fermi_level": {"−1.5 to 0 eV": 0.44, "−0.3 to 0 eV": 0.35, "0 to 0.3 eV": 0.37, "0 to 1.5 eV": 0.41}, "shares_at_the_fermi_level_percent": {"Ca 3d": 31, "Si 3p": 24, "Cu 3d": 11, "the rest": 33}, "states_at_the_fermi_level_per_eV_per_atom_of_its_element": {"Ca 3d": 0.41, "Cu 3d": 0.099, "Si 3p": 0.63}}, "ground_state": {"method": "r²SCAN", "program": "our DFT code", "energy_above_hull_meV_per_atom": 48, "magnetic_order": "none"}, "notes_on_the_results": {"notes": ["Within 1.5 eV of the Fermi level the density of states, per eV and atom and averaged over about 0.1 eV, is highest (0.68) at −0.60 eV. It stays above half of that from −1.18 to −0.38 eV. Within 1.5 eV of the Fermi level it is lowest (0.29) at −1.30 eV.", "The remaining notes are on the crystal's structure and ground state.", "Another structure of this formula, one built by analogy with a form of Mg₂Cu₃Si, in space group P6_3/mmc, lies 7 meV per atom below the crystal."]}, "run_times": {"this_property": ["Our DFT code, r²SCAN single point with density of states, 2 runs (6 atoms, 10×10×10 k-mesh, 18×18×18 k-mesh for the density of states): 69 to 79 s each on 16 vCPUs (AMD EPYC).", "Of these, the runs added for the analysis of the shells (methods run: r²SCAN) used 18 vCPU-minutes.", "Of these, the runs added for the analysis of the Fermi level (methods run: r²SCAN) used 21 vCPU-minutes.", "A calculation may also rest on runs that weren't added for it."]}}